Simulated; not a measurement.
{"material": "Pbam PbZrO₃(001), distorted by relaxation, on Fm-3m Rh(100)", "what": "A dielectric film's permittivity, and the inverse capacitance of its ideal interface, calculated in r²SCAN+rVV10", "check_against_measurements": "The interface capacitance from this method failed its check against measurements, so it is only an ideal, abrupt interface's and shouldn't be taken for a real device's. On six measured capacitors it did worse than guessing, being about 60 m²/F too low for two of amorphous Al₂O₃, for which sapphire stood in, and from 7 too low to 9 too high for the others. The permittivities were far better than guessing, but also missed the bars that were set beforehand: the static one through a few crystals with soft modes, and the electronic one narrowly.", "cell": {"method": "Both lattices are from r²SCAN+rVV10 in VASP, and the electrode is strained to fit the film. This is the pair's smallest fit, whose faces needn't be those that would grow. The learned potential PET-MAD, with D3's dispersion, relaxed 30 placings and chose the endings and how the two lie. r²SCAN+rVV10 in our DFT code then relaxed the stack to 0.01 eV/Å, within any symmetry that it nearly had, and with the electrode's last 3 Å held where that potential left it. The DFT runs have no spin. It wasn't searched for unstable modes, and nothing tests whether the two would react.", "film": {"bulk_lattice_lengths_A": [5.88, 11.804, 8.193], "atoms": 120, "thickness_between_outer_atoms_A": 23.0, "plane_at_the_interface_before_relaxing": "4 Zr and 4 O"}, "electrode": {"bulk_lattice_lengths_A": [3.795, 3.795, 3.795], "atoms": 60, "thickness_between_outer_atoms_A": 9.7, "plane_at_the_interface_before_relaxing": "10 Rh", "strain_in_the_plane": "−1.6% and −2.0%"}, "shortest_distance_across": "2.09 Å, from the electrode's Rh to the film's O"}, "warnings": ["Some of these results are doubtful; see the notes after them."], "definitions": "The permittivity is along the film's normal. For a film of thickness t, 1/C per area is t/(ε ε₀) plus this one interface's inverse capacitance, and a capacitor's other interface adds its own. t counts from where the film would begin if all its atoms had the density of its middle, and each Å by which that plane is moved into the film adds 11.29/ε m²/F. A negative value only means that the film acts thinner than t. The added oxide thickness is the same quantity in Å of SiO₂. The electrode's imperfect screening is included. A small part of that, the Fermi level's rise within its bands, was worked out from its levels outside the program. Here t counts from 0.96 Å above the electrode's highest atom. Our DFT code's own output counts t from the input's dielectric_boundary, midway between the two sides, and lacks that small part, so it prints another value.", "with_relaxed_ions": {"method": "r²SCAN+rVV10, on 5×2 k-points with 0.15 eV of Gaussian smearing. A charged sheet over the film draws in 3×10¹² electrons per cm², and the values come from a straight line through the potential's change in the film. The ions relax in its field, at 0 K, with the film free along its normal and in shear but clamped in its plane. Constant forces cancel those that the first relaxation left.", "program": "Our DFT code (PAW, 500 eV)", "known_error": "The permittivity was a median of 4% from measurements at room temperature, on 39 crystals, but four of the five measured above 30 came out 18 to 110% too high. The inverse capacitance failed its check, and in trials on about 40 stacks a thicker film, a tighter relaxation or an electrode's finer k-mesh moved it by up to 0.8 m²/F, but for one that then fell into another structure.", "warnings": ["Some of these results are doubtful; see the notes after them."], "why_null": "The film is too thin or uneven for one permittivity, which varies by 31% in its middle.", "errors_from_the_lines_bend_and_any_leak_alone": {"permittivity": 30.0, "inverse_capacitance_m2_per_F": 0.5}, "static_permittivity": null, "inverse_interface_capacitance_m2_per_F": 0.4, "added_oxide_thickness_A": 0.1, "notes_on_the_results": {"warnings": ["The gate stack's results may be inaccurate because the permittivity varies by 31.3% near the middle of the film. Use a thicker film of one material.", "So high a permittivity rests on a soft mode, and is very sensitive to the lattice and the temperature."]}}, "with_frozen_ions": {"method": "r²SCAN+rVV10, on 5×2 k-points with 0.15 eV of Gaussian smearing. A charged sheet over the film draws in 3×10¹² electrons per cm², and the values come from a straight line through the potential's change in the film. The ions are frozen.", "program": "Our DFT code (PAW, 500 eV)", "known_error": "The permittivity was 5% too high on average, against 36 measured crystals. This inverse capacitance wasn't compared with measurements. A k-mesh twice as fine moved it by up to 0.3 m²/F on ten electrodes. VASP repeated it within 0.5 on five of the six stacks that had a value in both codes.", "errors_from_the_lines_bend_and_any_leak_alone": {"permittivity": 0.05, "inverse_capacitance_m2_per_F": 0.2}, "electronic_permittivity": 5.73, "inverse_interface_capacitance_m2_per_F": -1.2, "added_oxide_thickness_A": -0.4}, "bulk_crystal": {"method": "The dielectric response of the film's bulk crystal in r²SCAN+rVV10, along the film's normal, at 0 K and in a fixed cell", "program": "our DFT code", "known_error": "Against measurements, the electronic value was 5% too high on average (41 crystals). The static one was a median of 5% off (43), but up to 60% too high where a mode is soft, and over three times too high in rutile.", "warnings": ["Some of these results are doubtful; see the notes after them."], "pressure_at_this_lattice_GPa": -0.1, "static_permittivity": 89.1, "electronic_permittivity": 5.72, "notes_on_the_results": {"warnings": ["The static dielectric tensor may be off by 0.3% because a polar mode is soft. Rerun with .accuracy('high') and without any SCF tolerance, then compare the two tensors."]}}, "structure": {"about": "As relaxed above. The first 120 atoms are the film's.", "cell_in_the_plane_A": [[5.88, 0.0], [0.0, 11.804]], "symbols": "Pb Pb Pb Pb O O O O O O O O Zr Zr Zr Zr O O O O Pb Pb Pb Pb O O O O O O O O Zr Zr Zr Zr O O O O Pb Pb Pb Pb O O O O O O O O Zr Zr Zr Zr O O O O Pb Pb Pb Pb O O O O O O O O Zr Zr Zr Zr O O O O Pb Pb Pb Pb O O O O O O O O Zr Zr Zr Zr O O O O Pb Pb Pb Pb O O O O O O O O Zr Zr Zr Zr O O O O Rh Rh Rh Rh Rh Rh Rh Rh Rh Rh Rh Rh Rh Rh Rh Rh Rh Rh Rh Rh Rh Rh Rh Rh Rh Rh Rh Rh Rh Rh Rh Rh Rh Rh Rh Rh Rh Rh Rh Rh Rh Rh Rh Rh Rh Rh Rh Rh Rh Rh Rh Rh Rh Rh Rh Rh Rh Rh Rh Rh", "positions_A": "0.85 1.61 40.64; 4.81 10.07 40.32; 3.79 4.33 40.64; 1.87 7.67 40.32; 1.26 9.88 40.36; 4.64 2.28 40.18; 4.20 7.87 40.36; 1.70 3.66 40.18; 0.33 0.34 38.76; 3.27 5.60 38.76; 0.32 6.14 38.53; 3.26 11.60 38.53; 4.52 7.30 38.41; 1.46 4.43 38.26; 4.40 1.51 38.26; 1.58 10.44 38.41; 5.51 9.20 38.27; 0.07 3.03 37.76; 3.01 2.90 37.76; 2.56 8.54 38.27; 1.29 1.59 36.24; 4.65 10.29 36.28; 4.23 4.35 36.24; 1.71 7.46 36.28; 1.20 10.52 36.34; 4.75 1.00 36.26; 4.14 7.22 36.34; 1.81 4.94 36.26; 0.14 2.92 34.57; 5.66 9.07 34.38; 2.72 8.67 34.38; 3.08 3.02 34.57; 1.46 4.47 34.22; 4.49 7.39 34.25; 1.55 10.35 34.25; 4.40 1.47 34.22; 0.08 5.99 34.07; 3.02 -0.05 34.07; 0.11 0.07 33.85; 3.05 5.87 33.85; 1.22 1.43 32.16; 4.74 10.30 32.21; 4.16 4.51 32.16; 1.80 7.45 32.21; 1.36 9.98 32.19; 4.60 1.86 32.19; 4.30 7.76 32.19; 1.66 4.08 32.19; 0.08 0.06 30.52; 3.02 5.88 30.52; 0.05 5.95 30.30; 2.99 -0.01 30.30; 4.49 7.39 30.14; 1.45 4.47 30.15; 4.39 1.47 30.15; 1.55 10.35 30.14; 5.69 9.05 29.93; 0.20 2.86 29.86; 3.14 3.08 29.86; 2.75 8.70 29.93; 1.25 1.56 28.11; 4.68 10.32 28.08; 4.19 4.39 28.11; 1.75 7.43 28.08; 1.19 10.65 28.08; 4.74 1.10 28.10; 4.14 7.09 28.08; 1.80 4.84 28.10; 0.17 2.87 26.36; 5.67 9.05 26.23; 2.73 8.70 26.23; 3.12 3.08 26.36; 1.46 4.44 26.06; 4.49 7.37 26.03; 1.55 10.37 26.03; 4.39 1.50 26.05; 0.08 5.97 25.89; 3.02 -0.03 25.89; 0.03 0.02 25.66; 2.97 5.92 25.66; 1.21 1.50 23.89; 4.71 10.39 24.10; 4.16 4.43 23.88; 1.78 7.35 24.09; 1.35 9.99 23.97; 4.56 1.87 24.02; 4.29 7.75 23.97; 1.62 4.09 24.01; -0.07 -0.04 22.33; 2.87 5.99 22.30; 5.78 5.79 22.06; 2.84 0.15 22.09; 4.47 7.39 21.94; 1.44 4.44 21.96; 4.38 1.50 21.95; 1.52 10.36 21.95; 5.85 8.89 21.57; 0.31 2.73 21.83; 3.25 3.22 21.84; 2.91 8.87 21.57; 1.33 1.48 19.85; 4.56 10.25 19.89; 4.24 4.47 19.85; 1.64 7.48 19.89; 1.24 10.89 19.91; 4.66 1.38 19.86; 4.19 6.90 19.89; 1.76 4.56 19.85; 0.34 2.62 17.77; 0.03 8.77 18.43; 2.96 8.98 18.43; 3.28 3.28 17.75; 1.44 4.46 17.83; 4.39 7.42 17.89; 1.44 10.31 17.93; 4.41 1.45 17.83; 5.55 5.64 17.73; 2.63 0.30 17.74; 5.52 11.48 17.67; 2.61 6.24 17.66; 5.64 9.67 6.00; 3.88 9.08 7.85; 5.64 9.68 9.78; 3.88 9.08 11.71; 5.62 9.66 13.60; 3.88 9.06 15.48; 0.94 0.23 6.00; 5.05 11.44 7.85; 0.94 0.23 9.79; 5.05 11.45 11.72; 0.91 0.26 13.66; 5.11 11.40 15.63; 3.29 10.85 6.00; 1.52 10.26 7.85; 3.29 10.85 9.78; 1.52 10.27 11.72; 3.32 10.89 13.64; 1.54 10.22 15.33; 5.64 3.77 6.00; 3.88 3.18 7.85; 5.64 3.76 9.78; 3.87 3.17 11.73; 5.59 3.74 13.65; 3.79 3.22 15.65; 2.12 2.59 6.00; 0.35 2.00 7.85; 2.11 2.58 9.78; 0.35 2.00 11.74; 2.14 2.54 13.64; 0.37 2.08 15.66; 4.47 1.41 6.00; 2.70 0.82 7.85; 4.46 1.41 9.78; 2.71 0.81 11.73; 4.46 1.41 13.72; 2.65 0.72 15.65; 0.94 6.13 6.00; 5.05 5.54 7.85; 0.94 6.13 9.77; 5.06 5.53 11.71; 0.92 6.15 13.59; 5.12 5.55 15.63; 3.29 4.95 6.00; 1.52 4.36 7.85; 3.29 4.94 9.78; 1.52 4.35 11.73; 3.33 4.98 13.62; 1.53 4.37 15.26; 2.12 8.49 6.00; 0.35 7.90 7.85; 2.11 8.49 9.78; 0.35 7.90 11.70; 2.14 8.45 13.60; 0.34 7.92 15.46; 4.47 7.31 6.00; 2.70 6.72 7.85; 4.46 7.31 9.77; 2.71 6.71 11.70; 4.46 7.30 13.64; 2.68 6.69 15.63"}, "notes_on_the_results": {"warnings": ["In the film's middle, bonds have changed by 0.05 Å rms and the spacing by −0.0%. So it is no longer quite the named crystal."]}, "run_times": ["structure search with the learned potential PET-MAD and D3 (180 atoms): 460 s on 16 vCPUs (AMD EPYC).", "r²SCAN+rVV10 relaxation of the stack in our DFT code (180 atoms): 1,326 s on 32 vCPUs (AMD EPYC).", "r²SCAN+rVV10 gating of the stack with frozen ions in our DFT code (180 atoms): 748 s on 32 vCPUs (AMD EPYC).", "r²SCAN+rVV10 gating of the stack with relaxed ions in our DFT code (180 atoms): 4,518 s on 60 vCPUs (Intel Xeon).", "r²SCAN+rVV10 dielectric response of the bulk crystal in our DFT code (40 atoms): 310 s on 32 vCPUs (AMD EPYC)."]}